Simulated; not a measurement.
{"material": "amorphous Co₅₅B₂₃Cr₂₂", "nominal_atomic_percent": {"B": 23.0, "Co": 55.0, "Cr": 22.0}, "how_its_cells_were_made": "The learned potential PET-OMat-S 1.0 cooled 4 melts of about 100 atoms (starting temperature 2400 to 2900 K) at 67 to 80 K/ps, with its pressure corrected to DFT's, to 45% of their starting temperature, and then to 300 K in a few ps. VASP, in r²SCAN at one k-point, with collinear spin from a ferromagnetic start, then relaxed each glass's atoms and volume at 0 K. So fast a quench leaves more disorder than a real glass has, and the composition may really crystallise or unmix.", "cell": "Number 2 of 4. One cell's values scatter about the glass's.", "atoms_in_the_cell": {"B": 23, "Co": 55, "Cr": 22}, "structure": {"method": "A learned potential's quench, relaxed in r²SCAN by VASP.", "cubic_cell_side_angstrom": 9.988, "positions_angstrom": {"B": [[5.52, 8.79, 1.36], [7.84, 8.66, 3.52], [6.3, 1.45, 4.51], [2.77, 4.05, 1.47], [4.38, 1.65, 1.81], [6.42, 5.5, 5.37], [4.93, 6.89, 5.27], [0.17, 8.06, 8.56], [3.13, 9.01, 6.77], [4.06, 7.39, 6.77], [5.07, 3.27, 6.85], [9.72, 5.19, 7.48], [4.31, 9.24, 9.88], [0.47, 0.07, 5.13], [2.36, 2.27, 3.88], [8.51, 8.51, 9.56], [1.98, 7.04, 0.62], [8.03, 7.03, 0.58], [6.86, 0.6, 7.4], [7.56, 4.11, 5.34], [7.4, 5.41, 1.3], [3.66, 0.89, 0.31], [1.71, 3.11, 6.65]], "Co": [[9.42, 4.51, 3.93], [6.29, 7.05, 1.95], [2.13, 9.36, 0.4], [4.67, 6.63, 8.55], [6.77, 3.24, 0.14], [0.99, 9.33, 7.03], [0.9, 3.87, 0.82], [2.7, 5.3, 7.51], [6.6, 5.79, 9.59], [1.03, 3.89, 8.36], [6.66, 7.32, 4.35], [0.62, 5.87, 1.8], [8.57, 6.69, 2.65], [1.0, 4.77, 5.8], [9.98, 0.03, 9.09], [0.77, 6.13, 9.12], [9.42, 2.18, 0.15], [6.95, 2.28, 6.32], [5.62, 3.39, 4.8], [2.92, 5.31, 9.91], [5.77, 0.7, 0.69], [6.72, 9.7, 5.51], [0.06, 7.9, 0.7], [5.59, 1.92, 8.49], [4.85, 4.33, 8.69], [2.97, 5.87, 2.43], [0.73, 6.49, 4.11], [9.12, 3.48, 6.51], [8.52, 3.82, 1.82], [4.75, 5.4, 3.92], [1.67, 4.19, 3.41], [6.37, 7.15, 6.82], [7.96, 1.37, 1.69], [7.63, 0.4, 9.31], [3.19, 0.35, 8.3], [8.88, 0.45, 3.77], [0.09, 2.35, 2.63], [4.39, 7.64, 3.24], [1.57, 0.37, 3.43], [8.13, 2.39, 8.31], [4.01, 7.4, 0.79], [0.15, 0.28, 1.46], [6.19, 9.84, 3.09], [7.89, 8.99, 1.51], [2.07, 8.03, 2.42], [3.93, 3.36, 2.89], [0.66, 1.67, 7.5], [4.45, 8.88, 5.24], [4.07, 2.92, 0.32], [3.25, 2.71, 7.84], [8.02, 2.6, 4.13], [4.74, 5.25, 6.45], [1.89, 8.52, 4.93], [9.96, 8.52, 3.06], [2.88, 6.32, 5.07]], "Cr": [[6.98, 4.58, 7.45], [8.83, 0.8, 6.38], [8.26, 8.76, 7.42], [2.28, 1.88, 1.78], [6.17, 2.57, 2.51], [8.43, 6.67, 8.34], [4.79, 1.19, 6.35], [0.58, 2.33, 4.96], [5.23, 9.15, 7.8], [0.76, 6.95, 6.75], [7.02, 4.92, 3.34], [2.6, 7.85, 8.58], [8.58, 6.02, 5.75], [1.73, 1.81, 9.61], [3.27, 3.54, 5.34], [4.18, 1.16, 3.89], [9.01, 8.32, 5.25], [8.82, 4.59, 9.51], [6.36, 8.13, 9.51], [5.07, 4.98, 1.37], [2.49, 1.03, 5.81], [3.78, 9.67, 2.14]]}}, "density": {"method": "The volume that VASP's r²SCAN gave after the learned potential's quench.", "known_error": "Against 31 measured amorphous metals it was 3% high on average, and its root-mean-square error in a change was 9%.", "g_per_cm3": 7.72}}